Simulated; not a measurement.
{"formula": "Mg2TaVO6", "space_group": "P2_1/m", "property": "relaxed structure and formation energy", "method": {"name": "r²SCAN+U (U = 1 eV on V)", "program": "dft", "known_error": "On oxides and halides with a U in our tests, it missed measured formation enthalpies by 0.03 eV per atom and volumes by 1% on average. Its competing phases and elements may have used any of our builds. Put on one zero, their energies agreed within 0.13 meV per atom in nine of ten, but about one magnetic run in fifty ended in another state."}, "notes": ["A learned potential took the relaxation's first steps, and DFT finished it. No distortion of lower symmetry was looked for, except any that an order of spins or orbitals brings, so the crystal may be unstable against one.", "The values with spin–orbit coupling rest on a further run, with no atom moved and the spins started along c. All the others leave it out.", "The hull is built from a list of measured and predicted phases of these elements, in the same method. Most of those were relaxed by a learned potential and then loosely by DFT, which in a few left the potential's cell as it was.", "The energies of the metals with a U, and of O₂, F₂ and Cl₂, each have a shift that is fitted to measured formation enthalpies.", "A label such as Mg1 counts that element's sites, in the structure's order.", "The formation energy is relative to hcp Mg, bcc Ta, V's fitted energy and O₂'s fitted energy.", "Our list of phases has no other structure of this formula, so none was compared.", "The relaxed crystal is itself among the listed phases, one from the Materials Project.", "Its gap is called direct or indirect in the zone of the magnetic cell, which is twice as large as the crystal's primitive cell and folds its bands.", "In our tests on oxides, the gap in r²SCAN with a U missed measured ones by 0.5 eV on average, and was about as often too wide as too narrow.", "r²SCAN+U can choose the wrong magnetic order, or give one to a crystal that really has none."], "caution": "Some of these results are doubtful; see the notes after them.", "values": {"formation_energy_eV_per_atom": -2.933, "energy_above_hull_meV_per_atom": 91, "band_gap_eV": 1.47, "gap_is_direct": false, "least_direct_gap_eV": 1.5, "density_g_per_cm3": 6.04, "volume_Å3_per_atom": 10.34, "magnetic_order": "antiferromagnetic", "kind_of_order_is_decided_in_this_method": true, "net_moment_μB_per_formula_unit": 0.0, "formation_energy_with_spin_orbit_eV_per_atom": -2.932, "band_gap_with_spin_orbit_eV": 1.46, "dimensions_of_bonding": 3, "is_polar": false, "nearest_neighbours_Å": {"Ta–O": 1.95, "V–O": 2.0, "Mg–O": 2.01}, "neighbours": {"Mg1": "8 O (4 at 2.01 to 2.23 and 4 at 2.64 to 2.66 Å)", "Mg2": "8 O (4 at 2.09 to 2.10 and 4 at 2.45 to 2.67 Å)", "Ta": "6 O (2 at 1.95, 2 at 1.96 and 2 at 2.03 Å) [TaO₆ octahedron]", "V": "6 O (2 at 2.00, 2 at 2.01 and 2 at 2.06 Å) [VO₆ octahedron, angles 86 to 94°]", "O1": "2 Ta at 2.03 Å and 2 Mg at 2.09 and 2.23 Å", "O2": "2 Mg at 2.01 and 2.09 Å and 2 V at 2.01 Å", "O3 and O4": "1 Ta at 1.95 to 1.96 Å, 3 Mg (1 at 2.03 to 2.10 and 2 at 2.45 to 2.67 Å) and 1 V at 2.00 to 2.06 Å"}, "shortest_distances_of_other_pairs_Å": {"Mg–V": 2.97, "Mg–Ta": 3.1, "Mg–Mg": 3.52, "Ta–V": 3.68, "Ta–Ta": 3.76, "V–V": 3.76}, "lowest_mixture_of_other_formulas": [{"formula": "Mg4Ta2O9", "space_group": "P-3c1", "share_of_atoms": 0.5, "formation_energy_eV_per_atom": -3.187, "structure_is_from": "the Materials Project"}, {"formula": "MgV2O4", "space_group": "I4_1/a", "share_of_atoms": 0.35, "formation_energy_eV_per_atom": -2.7, "structure_is_from": "the Materials Project"}, {"formula": "MgTa2O6", "space_group": "Pbcn", "share_of_atoms": 0.15, "formation_energy_eV_per_atom": -3.239, "structure_is_by_analogy": true}], "energy_above_that_mixture_meV_per_atom": 91}, "structure": {"cell": {"a": 5.15, "b": 7.513, "c": 5.347, "beta": 90.84}, "sites": [["Mg", "2e", 0.005, 0.25, 0.5387], ["Mg", "2e", 0.5188, 0.25, 0.0694], ["Ta", "2a", 0, 0, 0], ["V", "2d", 0.5, 0, 0.5], ["O", "2e", 0.1345, 0.25, 0.9386], ["O", "2e", 0.3779, 0.25, 0.4333], ["O", "4f", 0.1696, 0.5688, 0.6908], ["O", "4f", 0.319, 0.5683, 0.1813]], "relaxed_in": "r²SCAN+U (U = 1 eV on V)", "before_relaxation": {"source": "a calculated one from the Alexandria database", "space_group": "P2_1/m", "cell": {"a": 5.223, "b": 7.602, "c": 5.409, "beta": 90.35}, "sites": [["Mg", "2e", 0.0043, 0.25, 0.5366], ["Mg", "2e", 0.5146, 0.25, 0.065], ["Ta", "2a", 0, 0, 0], ["V", "2d", 0.5, 0, 0.5], ["O", "2e", 0.1327, 0.25, 0.9385], ["O", "2e", 0.3761, 0.25, 0.4321], ["O", "4f", 0.1688, 0.5681, 0.6899], ["O", "4f", 0.3176, 0.5678, 0.1786]]}}, "notes_on_the_results": {"notes": ["Through its 8 O, Mg1 shares faces with 2 Ta, edges with 4 Mg and 4 V, and corners with 6 Mg and 2 Ta. Through its 8 O, Mg2 shares faces with 2 V, edges with 4 Mg and 4 Ta, and corners with 6 Mg and 2 V. Through its 6 O, Ta shares faces with 2 Mg, edges with 4 Mg, and corners with 2 Mg, 2 Ta (Ta–O–Ta 135°) and 4 V. Through its 6 O, V shares faces with 2 Mg, edges with 4 Mg, and corners with 2 Mg, 4 Ta and 2 V (V–O–V 138°).", "The MgTa₂O₆ in the mixture lies 6 meV per atom below a measured form, which is in space group P4_2/mnm (COD 2002433).", "Occupations of the d shells' natural orbitals, out of 1 for each spin, with U = 1 eV on V: V, majority 0.98 × 2, 0.28, 0.21, 0.13 and minority 0.23, 0.20, 0.10, 0.08, 0.07.", "The electrons with a U may settle in several states, and this is the lowest that a search found in this cell."]}, "run_times": {"relaxation_and_ground_state": ["The learned potential PET-OMat, first guess at the structure, which DFT may not use (20 atoms): 9 s on 4 vCPUs (AMD EPYC).", "r²SCAN+U single point, 10 runs: from 8 s (20 atoms, 54 k-points, light settings) to 35 s (40 atoms, 12 k-points, spin-polarised, light settings) on 4 vCPUs (Intel Xeon), summing to 3.4 min.", "r²SCAN+U single point, 15 runs (spin-polarised): from 10 s (20 atoms, 54 k-points, light settings) to 40 s (40 atoms, 96 k-points) on 16 vCPUs, summing to 4.3 min.", "r²SCAN+U search for the lowest filling of the orbitals, 2 runs (spin-polarised, light settings): 28 s (40 atoms, 8 k-points) and 3.0 min (20 atoms, 12 k-points) on 4 vCPUs (Intel Xeon).", "r²SCAN+U relaxation, 2 runs (spin-polarised, 5 steps): 18 s (20 atoms, 54 k-points) and 31 s (40 atoms, 30 k-points) on 16 vCPUs (AMD EPYC).", "r²SCAN+U single point with band energies, 4 runs (40 atoms, spin-polarised): from 20 s (16 k-points, bands at 13 k-points) to 58 s (96 k-points, bands at 47 k-points) on 16 vCPUs, summing to 2.8 min.", "r²SCAN+U+SOC single point with band energies (40 atoms, 16 k-points, bands at 13 k-points): 99 s on 16 vCPUs (Intel Xeon).", "Together these used 3.0 vCPU-hours."]}}